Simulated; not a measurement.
{"formula": "HfCoRh4Zn2", "space_group": "P4/mmm", "property": "orbital make-up of the electronic states", "method": {"name": "r²SCAN, with Löwdin's projections of the states", "program": "our DFT code", "known_error": "In our tests on 61 crystals, our DFT code and VASP agreed within 0.05 eV on a centre and 1 point on a share nine times in ten, but another choice of orbitals often changes a share by 10 to 60% of itself, and typically moves a centre by 0.1 eV, or by 0.3 for an early metal's d and 0.7 for a metal's p."}, "notes": ["Our DFT code projects the states on free atoms' orbitals, made orthogonal by Löwdin's method, and our own script averages over energy, so counts and shares are approximate.", "A shell's centre is the mean energy of the middle 80% of its filled states, over all its element's atoms, and its marks are the means around their 10% and 90% points. Its count includes its share of the bonds, so a formally empty shell has one too.", "In our tests against measurement (in arXiv:1505.05245 and arXiv:2007.11150), r²SCAN put the d states of Zn and Cd 1.6 to 3.2 eV too high.", "Energies are from the Fermi level, and states are counted down to −12 eV, or −17 for Hf 5d and Zn 3d. A shell may have gaps between its marks, so its centre is a mean and needn't be a level. Weight in a distant band can pull a mark far out, and the centre too.", "Densities of states are of both spins, and are converged to about 5%, except beside narrow peaks and in dips. Those at the Fermi level are averaged over about 0.1 eV, so beside a steep edge they take in its tail.", "The rest of the states lies in shells that aren't named, such as most elements' outer s, or in no orbital, as between the atoms. Most metals' empty p shells aren't projected on, so their neighbours' counts and shares take in part of that weight.", "These states are calculated without spin–orbit coupling, which would split Hf 5d.", "The remaining notes are on the crystal's structure and ground state.", "r²SCAN puts the magnetic metals Cr, Fe and Co too low in energy beside many of their compounds, so one that has been made can seem unstable, most of all where that element is among its competing phases.", "r²SCAN can give a metal moments that are too large, or that the real one lacks, and can choose the wrong order."], "structure": {"cell": {"a": 4.298, "c": 6.118}, "sites": [["Hf", "1a", 0, 0, 0], ["Co", "1d", 0.5, 0.5, 0.5], ["Rh", "4i", 0, 0.5, 0.2632], ["Zn", "1b", 0, 0, 0.5], ["Zn", "1c", 0.5, 0.5, 0]], "relaxed_in": "r²SCAN", "starting_structure": "a calculated one from the Open Quantum Materials Database"}, "values": {"filled_shells": {"Hf 5d": {"electrons_per_atom": 3.0, "centre_eV": -3.19, "lower_mark_eV": -5.9, "upper_mark_eV": -1.0}, "Co 3d": {"electrons_per_atom": 7.4, "centre_eV": -3.5, "lower_mark_eV": -5.1, "upper_mark_eV": -1.1}, "Rh 4d": {"electrons_per_atom": 8.5, "centre_eV": -2.6, "lower_mark_eV": -4.8, "upper_mark_eV": -0.9}, "Zn 3d": {"electrons_per_atom": 10.0, "centre_eV": -7.04, "lower_mark_eV": -7.2, "upper_mark_eV": -6.3}}, "states_at_the_fermi_level_per_eV_per_atom": 0.63, "mean_states_per_eV_per_atom_in_ranges_from_the_fermi_level": {"−1.5 to 0 eV": 0.86, "−0.3 to 0 eV": 0.45, "0 to 0.3 eV": 0.56, "0 to 1.5 eV": 0.5}, "shares_at_the_fermi_level_percent": {"Rh 4d": 58, "Co 3d": 29, "Hf 5d": 4, "the rest": 8}, "states_at_the_fermi_level_per_eV_per_atom_of_its_element": {"Hf 5d": 0.21, "Co 3d": 1.48, "Rh 4d": 0.73, "Zn 3d": 0.01}}, "ground_state": {"method": "r²SCAN", "program": "our DFT code", "energy_above_hull_meV_per_atom": 48, "magnetic_order": "antiferromagnetic"}, "notes_on_the_results": {"notes": ["Within 1.5 eV of the Fermi level the density of states, per eV and atom and averaged over about 0.1 eV, is highest (1.29) at −1.35 eV. Within 1.5 eV of the Fermi level it is lowest (0.23) at +0.45 eV."]}, "run_times": {"this_property": ["Our DFT code, r²SCAN single point with density of states (16 atoms, 192 k-points, 1,350-point k-mesh for the density of states, spin-polarised): 45 s on 16 vCPUs (AMD EPYC)."]}}